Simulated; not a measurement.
{"what": "the Ge 2p and Si 2p XPS lines at a defect", "defect": "a vacancy of Ge", "place": "2.1 Å into the Si₀.₅Ge₀.₅ from interface 1, the (001) interface of Si₀.₅Ge₀.₅ under Si", "stack": "Si₀.₅Ge₀.₅ on Si(001)", "series": ["XPS lines: the Ge vacancy in a stack of Si₀.₅Ge₀.₅ on Si(001), by its depth at interface 1, the (001) interface of Si₀.₅Ge₀.₅ under Si"], "model": "The clean cell has 240 atoms and is 12.2 × 12.2 Å in the plane. It repeats 17 Å of Si₀.₅Ge₀.₅ and 16 Å of Si, with no vacuum. The cell is a coherent (001) superlattice of 17 Å of Si₀.₅Ge₀.₅ and 16 Å of Si, with Si's r²SCAN lattice constant in the plane (a = 5.444 Å). The Si₀.₅Ge₀.₅ is compressed by 1.9%. The alloy is quasi-random, with nearly its mean composition in each plane, and its band edges are those of a small cell that was chosen to match larger random ones'. It was built from the ideal lattices, and r²SCAN relaxed its atoms and, with the alloy ordered, its period.", "method": "XPS binding energies by ΔSCF in VASP 6.6.1, with plane waves to 420 eV and PAW potentials, in the screened hybrid HSE06, the meta-GGA r²SCAN and the GGA PBEsol, each self-consistent. A binding energy is the total energy with one core electron taken from one atom, less the ground state's, with the atoms held. The valence electrons relax about the hole. The hole is spherical and has no spin, and the other core electrons are frozen, so there are no multiplets, spin–orbit splittings, satellites or widths. The structures were relaxed beforehand in our DFT code's HSE06. The runs have the one k-point (¼, ¼, ¼). The electron leaves the cell, and the hole's periodic images are removed by this study's own solution of Komsa and Pasquarello's model, with the layers' calculated optical permittivities. That leaves a lone hole at its nearest interface, with the thick layer on each side going on for ever, and with any layer of under 8.5 Å between them as it is. No layer has free carriers. The defect has the lowest form that a search found near its site, from starts that were built by rule or proposed by learned potentials. It's named as it was built, and its bonds show what it became. Only a few of the added and near atoms have a hole. Most near ones were picked for a bond to an added atom or for the largest change of their potential in our DFT code, so they aren't typical. Each charge has the spin that a search for lower electronic states found in our DFT code, and keeps it with the hole. Of the charges that stayed at the defect, those given are up to three that HSE06 has lowest as the Fermi level crosses the gap of Si₀.₅Ge₀.₅, with the one at its top, and the neutral one of a bare O vacancy. None under −4 was tried, and those over +4 only for some impurities and added protons. The defect's own images are removed by that model too, with static permittivities, and its cell is lined up with the clean stack at the far atoms. The PAW files are Ge_d_GW and Si_GW. VASP's warning from BRMIX comes once, as a charged cell's run starts from neutral atoms' densities, and is harmless there. Where mixing didn't settle, a run went on by direct minimisation, and any error from FEXCP is that first try's.", "known_errors": "Against measurements, this study's HSE06 values (r²SCAN's at metals) were off on average by 0.32 eV (28.4%) in 55 shifts of atoms at interfaces or defects (with the right sign in 50 of the 51 of 0.3 eV or more), 0.33 eV (12.1%) in 16 shifts between layers (with the right sign in 16 of the 16 of 0.3 eV or more) and 0.42 eV (42% of a typical shift of 1 eV) in 38 lines counted from another element's or from a metal's Fermi level. Our marks are 25% with nine right signs in ten for each of the first two groups, and 0.5 eV for the third. By those, the first misses. Without GeO₂'s values, whose miss led us to change Ge's PAW file, the first group was 0.29 eV (26.6%) off, and the first misses. 49 more measured values have no calculated one. A measured peak's assignment to a bonding is itself often inferred, and some were measured on another shell, as Ga's and Ge's 3d. Of the shifts in the first two groups, Ge's 5 were 0.70 eV (39%) off, too small; Si's 36 were 0.20 eV (10.8%) off. As a test of the frozen core, HSE06's shifts between gas molecules were set against all-electron ΔSCF in PySCF: Ge 2p was, on average over 4 shifts, 0.04 eV (1%) too large; Si 2p was, on average over 5 shifts, 0.26 eV (12%) too large. In r²SCAN, a cell of twice the area moved six shifts in three clean stacks by up to 0.04 eV (4% of a shift of 1 eV), and a 4 × 4 mesh of k-points by up to 0.01. A shift between two layers includes this model's interface dipole. Its error can only be judged from the band offsets, which have the functional's own error too. In our DFT code's HSE06 its barrier for holes from Si₀.₅Ge₀.₅ into Si, as a mean over its interfaces, is 0.15 eV (42%) over one laboratory's measurement. Over this study's defects the size checks average 0.02, 0.03 and 0.07 eV at charges 0, ±1 and ±2 (about 9, 3 and 6% of the initial-state changes), though far-reaching forms have none. At ±3 and ±4, where few have one, the correction for the defect's images averages 0.4 eV (25%). No higher charge has one, so those are the least sure. ", "notes": ["The Fermi levels given are this cell's. With the changes of HSE06's energies in a cell of twice the area, another charge is the lowest over 10% of the gap.", "An unpaired electron splits the lines of the atoms that it lies on, and the values are of the mean.", "That is so in PBEsol for Ge116 in charge 0.", "No value is given where the hole pulls an empty level under the filled ones, and draws electrons into it, which sudden photoemission need not do. That is so in r²SCAN and PBEsol for Si96 in charge −1."], "conventions": "A shift is positive where the binding energy is higher, and counts from a layer's mean line in the clean stack: Ge 2p and Si 2p from that of the Si₀.₅Ge₀.₅. A mean line is that of the layer's regular inner atoms, with their mean initial state and the mean screening of up to three of them. A shift's initial-state part is that of the core's Kohn–Sham level in the ground state, and its final-state part is the rest, which comes from how the hole is screened. Each binding energy is calculated as a difference from the same line in a gas, and put on an absolute scale by the measured Si 2p at 107.3 eV in SiH₄ (as given in Ozaki, arXiv:1607.05544, 2016). A shift uses no measured value. The valence edge of Si₀.₅Ge₀.₅ is its bulk's, at the layer's middle in the clean stack, in each functional's own bands, and a crystal's includes spin–orbit coupling. Its distance from this cell's last filled level is our DFT code's, with r²SCAN's for PBEsol. A measurement from the Fermi level is higher by that level's height over the edge. An IAO charge is an atom's charge in our DFT code's intrinsic atomic orbitals, in HSE06, without the hole. Atoms keep their numbers in the clean stack. A depth counts from the plane that divides two layers, which an interface's own atoms can lie on either side of. Interface 1 is the (001) interface of Si₀.₅Ge₀.₅ under Si. Interface 2 is the (001) interface of Si under Si₀.₅Ge₀.₅. Added atoms follow the last. A change is an atom's binding energy with the defect, less its own in the clean stack. Places in Å count from the defect's centre, with z across the layers. A size check is what a cell of twice the area, relaxed again, would add to a line's initial-state part, going by the potential at that atom in our DFT code's HSE06. The values don't include it.", "mean_lines_of_the_clean_stack": [{"line": "Si 2p", "layer": "Si₀.₅Ge₀.₅", "inner_atoms": 40, "of_which_a_hole_counts_in_the_mean": 1, "shift_eV": "the zero", "Si 2p binding energy from the valence edge of Si₀.₅Ge₀.₅, eV": {"HSE06": 99.62, "r²SCAN": 99.75, "PBEsol": 100.04}, "standard_deviation_of_their_initial_state_shifts_in_PBEsol_eV": 0.05, "slope_of_the_layer's_initial_state_shifts_along_z_in_PBEsol_eV_per_nm": 0.0, "part of the line that is screening by the other layers, in the continuum model, eV": 0.0}, {"line": "Ge 2p", "layer": "Si₀.₅Ge₀.₅", "inner_atoms": 40, "of_which_a_hole_counts_in_the_mean": 1, "shift_eV": "the zero", "Ge 2p binding energy from the valence edge of Si₀.₅Ge₀.₅, less that of gaseous GeH₄ from the vacuum, eV": {"HSE06": -7.73, "r²SCAN": -7.6, "PBEsol": -7.36}, "standard_deviation_of_their_initial_state_shifts_in_PBEsol_eV": 0.02, "slope_of_the_layer's_initial_state_shifts_along_z_in_PBEsol_eV_per_nm": 0.0, "part of the line that is screening by the other layers, in the continuum model, eV": 0.0}, {"line": "Si 2p", "layer": "Si", "inner_atoms": 80, "of_which_a_hole_counts_in_the_mean": 1, "shift_eV": {"HSE06": 0.0, "r²SCAN": 0.0, "PBEsol": 0.0}, "Si 2p binding energy from the valence edge of Si₀.₅Ge₀.₅, eV": {"HSE06": 99.62, "r²SCAN": 99.74, "PBEsol": 100.04}, "standard_deviation_of_their_initial_state_shifts_in_PBEsol_eV": 0.01, "slope_of_the_layer's_initial_state_shifts_along_z_in_PBEsol_eV_per_nm": 0.0, "part of the line that is screening by the other layers, in the continuum model, eV": 0.0}], "the_same_atoms_in_the_clean_stack": [{"atom": "Ge116", "place": "0.7 Å into the Si₀.₅Ge₀.₅ from interface 1", "bonds_angstrom": {"Si126": 2.384, "Si125": 2.388, "Ge110": 2.427, "Ge101": 2.428}, "iao_charge": -0.04, "Ge 2p shift, eV": {"HSE06": 0.02, "r²SCAN": 0.02, "PBEsol": 0.02}, "parts_of_PBEsol's_shift_eV": {"initial_state": 0.01, "final_state": 0.01}}, {"atom": "Si96", "place": "3.5 Å into the Si₀.₅Ge₀.₅ from interface 1", "bonds_angstrom": {"Si81": 2.345, "Ge86": 2.374, "Ge101": 2.379, "Ge106": 2.391}, "iao_charge": 0.07, "Si 2p shift, eV": {"HSE06": 0.03, "r²SCAN": 0.03, "PBEsol": 0.03}, "parts_of_PBEsol's_shift_eV": {"initial_state": 0.06, "final_state": -0.03}}, {"atom": "Ge85", "place": "4.9 Å into the Si₀.₅Ge₀.₅ from interface 1", "bonds_angstrom": {"Si76": 2.38, "Si91": 2.38, "Si75": 2.385, "Ge100": 2.432}, "iao_charge": -0.07, "Ge 2p shift, eV": {"HSE06": -0.02, "r²SCAN": -0.02, "PBEsol": -0.03}, "parts_of_PBEsol's_shift_eV": {"initial_state": -0.03, "final_state": 0.0}}], "with_the_defect": [{"charge": "0", "net_spin_moment_mu_B": 0, "Fermi levels at which our DFT code's HSE06 has it lowest of the charges that stayed at the defect, in eV over the valence edge of Si₀.₅Ge₀.₅ where that layer comes nearest, in a gap of 0.73 eV": [0.0, 0.3], "place": "2.1 Å into the Si₀.₅Ge₀.₅ from interface 1", "atoms_with_a_hole": [{"atom": "Ge116", "which": "2.1 Å from the defect's centre", "place": "0.6 Å into the Si₀.₅Ge₀.₅ from interface 1", "bonds_angstrom": {"Si125": 2.408, "Si126": 2.408, "Ge110": 2.584}, "bond_angles_degrees": [98, 100, 107], "iao_charge": -0.07, "Ge 2p shift, eV": {"HSE06": -0.1, "r²SCAN": -0.23}, "change_eV": {"HSE06": -0.11, "r²SCAN": -0.25}, "size_check_eV": 0.0}, {"atom": "Si96", "which": "2.0 Å from the defect's centre", "place": "3.5 Å into the Si₀.₅Ge₀.₅ from interface 1", "bonds_angstrom": {"Si81": 2.363, "Ge86": 2.393, "Ge106": 2.561}, "bond_angles_degrees": [99, 99, 104], "iao_charge": 0.03, "Si 2p shift, eV": {"HSE06": 0.13, "r²SCAN": 0.01, "PBEsol": 0.0}, "parts_of_PBEsol's_shift_eV": {"initial_state": 0.4, "final_state": -0.4}, "change_eV": {"HSE06": 0.1, "r²SCAN": -0.02, "PBEsol": -0.03}, "parts_of_PBEsol's_change_eV": {"initial_state": 0.34, "final_state": -0.37}, "size_check_eV": 0.02}, {"atom": "Ge85", "which": "3.9 Å from the defect's centre", "place": "4.9 Å into the Si₀.₅Ge₀.₅ from interface 1", "bonds_angstrom": {"Si76": 2.372, "Si75": 2.398, "Si91": 2.4, "Ge100": 2.436}, "iao_charge": -0.07, "Ge 2p shift, eV": {"HSE06": -0.12, "r²SCAN": -0.13, "PBEsol": -0.13}, "parts_of_PBEsol's_shift_eV": {"initial_state": -0.09, "final_state": -0.04}, "change_eV": {"HSE06": -0.09, "r²SCAN": -0.11, "PBEsol": -0.11}, "parts_of_PBEsol's_change_eV": {"initial_state": -0.05, "final_state": -0.06}, "size_check_eV": -0.02}], "near_atoms_angstrom": {"Si91": [-1.34, -0.48, -1.38], "Si96": [1.31, 0.48, -1.41], "Ge116": [0.46, -1.39, 1.49], "Ge111": [-0.47, 1.42, 1.47], "Si108": [-3.34, -1.17, -0.03], "Ge106": [3.35, 1.15, -0.01], "Si109": [-1.14, 3.38, 0.04], "Ge110": [1.19, -3.44, 0.08], "Ge89": [-2.36, 1.17, -2.8], "Ge86": [2.34, -1.17, -2.81], "Si81": [1.17, 2.39, -2.8], "Ge85": [-1.2, -2.39, -2.82], "Si129": [-2.42, 1.18, 2.85], "Si126": [2.44, -1.18, 2.85], "Si125": [-1.24, -2.4, 2.86], "Si121": [1.24, 2.41, 2.86], "Si92": [0.58, 4.18, -1.37]}, "PBEsol's initial-state changes of the near atoms' lines, with no hole, eV": {"Si91 2p": 0.39, "Si96 2p": 0.34, "Ge116 2p": 0.04, "Ge111 2p": 0.08, "Si108 2p": 0.32, "Ge106 2p": 0.09, "Si109 2p": 0.26, "Ge110 2p": 0.1, "Ge89 2p": -0.07, "Ge86 2p": -0.07, "Si81 2p": -0.06, "Ge85 2p": -0.05, "Si129 2p": -0.09, "Si126 2p": -0.08, "Si125 2p": -0.1, "Si121 2p": -0.09, "Si92 2p": 0.0}}, {"charge": "−1", "net_spin_moment_mu_B": 1, "hirshfeld_spins_in_dft's_HSE06": {"Ge111": 0.2, "Ge116": 0.17}, "Fermi levels at which our DFT code's HSE06 has it lowest of the charges that stayed at the defect, in eV over the valence edge of Si₀.₅Ge₀.₅ where that layer comes nearest, in a gap of 0.73 eV": [0.3, 0.45], "place": "2.1 Å into the Si₀.₅Ge₀.₅ from interface 1", "atoms_with_a_hole": [{"atom": "Ge116", "which": "2.1 Å from the defect's centre", "place": "0.8 Å into the Si₀.₅Ge₀.₅ from interface 1", "bonds_angstrom": {"Si125": 2.417, "Si126": 2.418, "Ge110": 2.522}, "bond_angles_degrees": [98, 101, 102], "iao_charge": -0.18, "Ge 2p shift, eV": {"HSE06": -0.81, "r²SCAN": -0.83, "PBEsol": -0.74}, "parts_of_PBEsol's_shift_eV": {"initial_state": -0.54, "final_state": -0.2}, "change_eV": {"HSE06": -0.83, "r²SCAN": -0.84, "PBEsol": -0.75}, "parts_of_PBEsol's_change_eV": {"initial_state": -0.55, "final_state": -0.2}, "size_check_eV": 0.0}, {"atom": "Si96", "which": "1.9 Å from the defect's centre", "place": "3.5 Å into the Si₀.₅Ge₀.₅ from interface 1", "bonds_angstrom": {"Si81": 2.374, "Ge86": 2.403, "Ge106": 2.566}, "bond_angles_degrees": [98, 99, 103], "iao_charge": 0.06, "Si 2p shift, eV": {"HSE06": -0.02}, "change_eV": {"HSE06": -0.05}, "size_check_eV": 0.02}, {"atom": "Ge85", "which": "3.8 Å from the defect's centre", "place": "4.9 Å into the Si₀.₅Ge₀.₅ from interface 1", "bonds_angstrom": {"Si76": 2.371, "Si75": 2.405, "Si91": 2.413, "Ge100": 2.438}, "iao_charge": -0.08, "Ge 2p shift, eV": {"HSE06": -0.34, "r²SCAN": -0.33, "PBEsol": -0.3}, "parts_of_PBEsol's_shift_eV": {"initial_state": -0.26, "final_state": -0.04}, "change_eV": {"HSE06": -0.31, "r²SCAN": -0.31, "PBEsol": -0.28}, "parts_of_PBEsol's_change_eV": {"initial_state": -0.23, "final_state": -0.05}, "size_check_eV": -0.01}], "near_atoms_angstrom": {"Si91": [-1.3, -0.46, -1.33], "Si96": [1.27, 0.47, -1.37], "Ge116": [0.49, -1.47, 1.35], "Ge111": [-0.5, 1.52, 1.36], "Si108": [-3.32, -1.14, -0.01], "Ge106": [3.33, 1.12, 0.0], "Si109": [-1.18, 3.49, 0.06], "Ge110": [1.22, -3.54, 0.11], "Ge89": [-2.34, 1.17, -2.76], "Ge86": [2.33, -1.17, -2.78], "Si81": [1.16, 2.38, -2.77], "Ge85": [-1.18, -2.37, -2.79], "Si126": [2.4, -1.23, 2.81], "Si125": [-1.18, -2.41, 2.83], "Si129": [-2.4, 1.22, 2.82], "Si121": [1.19, 2.41, 2.83], "Si92": [0.56, 4.19, -1.37]}, "PBEsol's initial-state changes of the near atoms' lines, with no hole, eV": {"Si91 2p": 0.27, "Si96 2p": 0.21, "Ge116 2p": -0.55, "Ge111 2p": -0.5, "Si108 2p": 0.13, "Ge106 2p": -0.09, "Si109 2p": -0.13, "Ge110 2p": -0.23, "Ge89 2p": -0.24, "Ge86 2p": -0.23, "Si81 2p": -0.22, "Ge85 2p": -0.23, "Si126 2p": -0.33, "Si125 2p": -0.37, "Si129 2p": -0.33, "Si121 2p": -0.33, "Si92 2p": -0.19}}, {"charge": "−2", "net_spin_moment_mu_B": 0, "Fermi levels at which our DFT code's HSE06 has it lowest of the charges that stayed at the defect, in eV over the valence edge of Si₀.₅Ge₀.₅ where that layer comes nearest, in a gap of 0.73 eV": [0.45, 0.73], "place": "2.1 Å into the Si₀.₅Ge₀.₅ from interface 1", "new_bonds_angstrom": {"Si91–Si96": 2.59, "Si91–Ge111": 2.65, "Si91–Ge116": 2.65}, "atoms_with_a_hole": [{"atom": "Ge116", "which": "2.1 Å from the defect's centre", "place": "0.9 Å into the Si₀.₅Ge₀.₅ from interface 1", "bonds_angstrom": {"Si125": 2.408, "Ge110": 2.447, "Si126": 2.462, "Si91": 2.647}, "iao_charge": -0.15, "Ge 2p shift, eV": {"HSE06": -0.86, "r²SCAN": -0.84, "PBEsol": -0.74}, "parts_of_PBEsol's_shift_eV": {"initial_state": -0.66, "final_state": -0.08}, "change_eV": {"HSE06": -0.88, "r²SCAN": -0.86, "PBEsol": -0.76}, "parts_of_PBEsol's_change_eV": {"initial_state": -0.67, "final_state": -0.09}, "size_check_eV": 0.01}, {"atom": "Si96", "which": "2.1 Å from the defect's centre", "place": "3.5 Å into the Si₀.₅Ge₀.₅ from interface 1", "bonds_angstrom": {"Si81": 2.354, "Ge86": 2.383, "Ge106": 2.489, "Si91": 2.591}, "iao_charge": 0.0, "Si 2p shift, eV": {"HSE06": -0.68, "r²SCAN": -0.66, "PBEsol": -0.56}, "parts_of_PBEsol's_shift_eV": {"initial_state": -0.36, "final_state": -0.2}, "change_eV": {"HSE06": -0.71, "r²SCAN": -0.7, "PBEsol": -0.59}, "parts_of_PBEsol's_change_eV": {"initial_state": -0.41, "final_state": -0.18}, "size_check_eV": 0.03}, {"atom": "Ge85", "which": "3.5 Å from the defect's centre", "place": "4.7 Å into the Si₀.₅Ge₀.₅ from interface 1", "bonds_angstrom": {"Si76": 2.396, "Ge100": 2.448, "Si75": 2.467, "Si91": 2.693}, "iao_charge": -0.17, "Ge 2p shift, eV": {"HSE06": -0.9, "r²SCAN": -0.87, "PBEsol": -0.77}, "parts_of_PBEsol's_shift_eV": {"initial_state": -0.69, "final_state": -0.08}, "change_eV": {"HSE06": -0.88, "r²SCAN": -0.85, "PBEsol": -0.74}, "parts_of_PBEsol's_change_eV": {"initial_state": -0.65, "final_state": -0.09}, "size_check_eV": -0.05}], "near_atoms_angstrom": {"Si91": [-0.9, -0.3, -0.64], "Si96": [1.44, 0.52, -1.4], "Ge116": [0.39, -1.7, 1.2], "Ge111": [-0.72, 1.6, 1.2], "Si108": [-3.29, -1.11, 0.05], "Ge89": [-2.17, 1.06, -2.52], "Ge85": [-1.13, -2.17, -2.56], "Ge106": [3.43, 1.14, -0.04], "Si121": [1.11, 2.34, 2.69], "Si126": [2.3, -1.24, 2.68], "Si109": [-1.24, 3.62, 0.03], "Ge86": [2.39, -1.17, -2.79], "Si81": [1.21, 2.4, -2.79], "Ge110": [1.25, -3.69, 0.07], "Si125": [-1.24, -2.46, 2.81], "Si129": [-2.47, 1.23, 2.8], "Si117": [2.96, 3.0, 1.39]}, "PBEsol's initial-state changes of the near atoms' lines, with no hole, eV": {"Si91 2p": 0.4, "Si96 2p": -0.41, "Ge116 2p": -0.67, "Ge111 2p": -0.66, "Si108 2p": -0.31, "Ge89 2p": -0.64, "Ge85 2p": -0.65, "Ge106 2p": -0.31, "Si121 2p": -0.28, "Si126 2p": -0.28, "Si109 2p": -0.48, "Ge86 2p": -0.47, "Si81 2p": -0.5, "Ge110 2p": -0.47, "Si125 2p": -0.54, "Si129 2p": -0.53, "Si117 2p": -0.35}}], "agreement_of_the_functionals_on_the_changes": {"margin": 0.1, "all methods": {"on_each_atom's_sign": {"agree": 6, "disagree": 0, "too_close_to_tell": 2}, "on_each_pair's_order": {"agree": 22, "disagree": 0, "too_close_to_tell": 6}}, "r²SCAN against HSE06": {"on_each_atom's_sign": {"agree": 6, "disagree": 0, "too_close_to_tell": 2}, "on_each_pair's_order": {"agree": 22, "disagree": 0, "too_close_to_tell": 6}, "mean_difference": -0.0287, "mean_absolute_difference_as_percent_of_the_mean_size": 9.0, "mean_absolute_difference_in_changes_between_atoms_as_percent_of_their_mean_size": 14.9}, "PBEsol against HSE06": {"on_each_atom's_sign": {"agree": 5, "disagree": 0, "too_close_to_tell": 2}, "on_each_pair's_order": {"agree": 17, "disagree": 0, "too_close_to_tell": 4}, "mean_difference": 0.0486, "mean_absolute_difference_as_percent_of_the_mean_size": 16.8, "mean_absolute_difference_in_changes_between_atoms_as_percent_of_their_mean_size": 23.4}}, "median minutes for one hole on 32 CPUs, with each functional starting from the last one's orbitals": {"PBEsol": 6.5, "r²SCAN": 9.7, "HSE06": 53.1}, "run_times": ["single points of the ground state in VASP, in PBEsol, then r²SCAN, then HSE06, 4 runs (239 to 240 atoms): 3,922 to 6,524 s each on 32 vCPUs (AMD EPYC).", "single points with a core hole in VASP, in PBEsol, then r²SCAN, then HSE06, 15 runs (239 to 240 atoms): 2,379 to 7,570 s each on 32 vCPUs (AMD EPYC, Intel Xeon).", "single points with a core hole in VASP, in PBEsol, then r²SCAN, 3 runs (239 atoms): 749 to 1,502 s each on 32 vCPUs (AMD EPYC, Intel Xeon).", "single points with a core hole and no empty bands in VASP, from PBEsol's ground state, in PBEsol (239 atoms): 426 s on 32 vCPUs (AMD EPYC)."]}